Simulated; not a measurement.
{"formula": "SiO2", "space_group": "P3_221", "property": "phonon spectrum", "method": {"name": "harmonic phonons by finite displacements in r²SCAN", "program": "The DFT code for the forces and phonopy 4.13 for the interpolation, with our own scripts for the force constants and sums", "known_error": "In our tests of r²SCAN on insulators without moments, the highest optical frequency at Γ, without any longitudinal shift, was typically 1.3% from the measured one (91 crystals) and the entropy at 298 K 1.2% (62), with nine in ten within about 6 and 4%, but one soft polar mode was 30% too low."}, "notes": ["The force constants are from frozen waves at 8 distinct wavevectors, on a superlattice that is at least 10 Å across.", "The LO–TO splitting is from Born charges and ε∞ found by perturbation theory with r²SCAN.", "The optical frequencies at Γ are without the shift of the longitudinal modes.", "The sums over the modes are given whether or not the crystal survives to each temperature, and leave out anharmonicity and thermal expansion.", "An instability between the calculated wavevectors could be missed, as could a weak one to a uniform strain.", "The Debye temperature is that of a Debye spectrum with the same mean frequency, and can lie far from the usual one, which rests on the sound waves.", "The dispersion's lines are in the reciprocal axes of the conventional cell, and run from Γ up to the wave that doubles the primitive cell. A point with * is interpolated, which is least sure for the lowest branches, and can make a real mode imaginary. At ζ = 0 the longitudinal modes have their shift for that direction.", "The remaining notes are on the crystal's structure and ground state.", "The gap in r²SCAN is typically 20 to 30% too narrow, by our tests."], "structure": {"cell": {"a": 4.922, "c": 5.417}, "sites": [["Si", "3a", 0.4692, 0, "2/3"], ["O", "6c", 0.1446, 0.7313, 0.5485]], "relaxed_in": "r²SCAN", "starting_structure": "a measured one from the Crystallography Open Database"}, "values": {"has_imaginary_modes": false, "highest_frequency_cm-1": 1243, "optical_frequencies_at_gamma_cm-1": [129, 129, 210, 264, 264, 353, 360, 390, 390, 448, 448, 463, 493, 695, 695, 776, 795, 795, 1072, 1072, 1080, 1088, 1164, 1164], "highest_longitudinal_frequency_at_gamma_cm-1": 1243, "frequencies_at_zone_boundary_cm-1": {"A": [52, 122, 122, 176, 191, 191, 209, 266, 266, 389, 409, 428, 428, 461, 461, 575, 575, 778, 787, 793, 793, 1065, 1083, 1083, 1124, 1219, 1219], "L": [65, 71, 123, 178, 190, 243, 287, 296, 328, 352, 360, 408, 422, 440, 456, 528, 612, 717, 799, 803, 847, 1074, 1077, 1078, 1166, 1179, 1187], "M": [67, 123, 146, 149, 178, 238, 273, 309, 319, 343, 364, 419, 432, 443, 477, 502, 647, 712, 793, 812, 815, 1068, 1082, 1085, 1161, 1185, 1206]}, "dispersion_cm-1": {"(ζ, 0, 0)": {"ζ = 0": [0, 0, 0, 129, 129, 210, 264, 265, 353, 360, 390, 400, 448, 463, 493, 505, 695, 697, 776, 795, 808, 1072, 1080, 1088, 1161, 1164, 1234], "ζ = 1/4*": [59, 88, 95, 135, 169, 215, 263, 291, 324, 344, 403, 416, 431, 450, 486, 505, 666, 703, 780, 812, 814, 1070, 1081, 1087, 1160, 1169, 1224], "ζ = 1/2": [67, 123, 146, 149, 178, 238, 273, 309, 319, 343, 364, 419, 432, 443, 477, 502, 647, 712, 793, 812, 815, 1068, 1082, 1085, 1161, 1185, 1206]}, "(ζ, ζ, 0)": {"ζ = 0": [0, 0, 0, 129, 129, 210, 264, 265, 353, 360, 390, 400, 448, 463, 493, 505, 695, 697, 776, 795, 808, 1072, 1080, 1088, 1161, 1164, 1234], "ζ = 1/3": [91, 134, 134, 202, 202, 230, 252, 287, 287, 383, 389, 390, 390, 464, 464, 576, 576, 763, 795, 795, 803, 1067, 1083, 1083, 1176, 1189, 1189], "ζ = 1/2": [67, 123, 146, 149, 178, 238, 273, 309, 319, 343, 364, 419, 432, 443, 477, 502, 647, 712, 793, 812, 815, 1068, 1082, 1085, 1161, 1185, 1206]}, "(0, 0, ζ)": {"ζ = 0": [0, 0, 0, 129, 129, 210, 264, 264, 353, 383, 390, 390, 448, 448, 463, 548, 695, 695, 790, 795, 795, 1072, 1072, 1088, 1164, 1164, 1243], "ζ = 1/4*": [45, 86, 91, 129, 148, 217, 235, 278, 299, 381, 412, 415, 427, 460, 461, 553, 627, 753, 790, 791, 795, 1067, 1078, 1087, 1136, 1193, 1237], "ζ = 1/2": [52, 122, 122, 176, 191, 191, 209, 266, 266, 389, 409, 428, 428, 461, 461, 575, 575, 778, 787, 793, 793, 1065, 1083, 1083, 1124, 1219, 1219]}}, "density_of_states": {"bin_width_cm-1": 100, "percent_of_modes": [6, 12, 12, 11, 15, 4, 4, 7, 7, 0, 11, 8, 3]}, "mean_frequency_cm-1": 567, "mean_frequency_by_element_cm-1": {"Si": 608, "O": 546}, "debye_temperature_of_the_mean_frequency_K": 1087, "widest_gap_cm-1": 218, "branch_groups": [{"branches": 15, "range_cm-1": [0, 493], "kinetic_energy_percent": {"O": 76, "Si": 24}}, {"branches": 6, "range_cm-1": [502, 847], "kinetic_energy_percent": {"Si": 68, "O": 32}}, {"branches": 3, "range_cm-1": [1065, 1088], "kinetic_energy_percent": {"O": 76, "Si": 24}}, {"branches": 3, "range_cm-1": [1124, 1243], "kinetic_energy_percent": {"O": 80, "Si": 20}}], "zero_point_energy_meV_per_atom": 105.4, "vibrational_free_energy_meV_per_atom": {"50 K": 105, "100 K": 104, "200 K": 98, "298 K": 87, "600 K": 23, "1000 K": -111}, "vibrational_entropy_J_per_K_mol_atoms": {"50 K": 0.9, "100 K": 3.3, "200 K": 8.7, "298 K": 13.8, "600 K": 26.3, "1000 K": 37.6}, "isochoric_heat_capacity_J_per_K_mol_atoms": {"50 K": 2.0, "100 K": 5.3, "200 K": 10.8, "298 K": 14.7, "600 K": 20.7, "1000 K": 23.2}, "isochoric_specific_heat_at_298_K_J_per_g_K": 0.732, "mean_on_site_force_constant_N_per_m": {"Si": 788, "O": 418}, "rms_displacement_along_one_axis_at_298_K_Å": {"Si": 0.075, "O": 0.105}, "rms_displacement_along_one_axis_at_0_K_Å": {"Si": 0.042, "O": 0.06}, "rms_displacement_by_axis_at_298_K_Å": {"Si": {"c": 0.072, "perpendicular to c": 0.076}, "O": {"c": 0.103, "perpendicular to c": 0.106}}}, "measured": ["The measured heat capacity is 14.74 J/(K·mol of atoms), at 296 K (quoted by Chen et al., arXiv:2406.03131, 2024).", "The measured standard entropy is 13.82 J/(K·mol of atoms), at 298.15 K, from low-temperature heat capacities (quoted by Hemingway, American Mineralogist, 1987).", "The measured highest infrared-active phonon that isn't an LO mode is 1157 cm⁻¹, at 1.5 K, by infrared reflectivity, on a single crystal (Winta et al., arXiv:1902.03072, 2019).", "A measured heat capacity is at constant pressure, and so tends to lie above one at constant volume. It also includes any share of the spins and of the conduction electrons.", "A measured entropy includes any share of the spins and of the conduction electrons, and what expansion adds, which a value at a fixed volume leaves out.", "A measured frequency includes anharmonicity, which a harmonic one leaves out, and a mode that the measurement doesn't see can lie higher.", "Measured: Debye temperature 586 K (quartz, single crystal).", "Measured: Debye temperature 563 K (from elastic constants, acoustic-resonance spectroscopy).", "Measured: Debye temperature 560 K (quartz, single crystal, low-temperature limit).", "Measured: heat capacity 44.39 J/(mol K) (low quartz (α), 298 K).", "Measured: heat capacity 45 J/(mol K) (quartz, 293 K, nominal value of certified reference material).", "Measured: heat capacity 44.7 J/(mol K) (α-quartz, 293 K).", "Measured: highest zone-centre phonon 1157 cm⁻¹ (1.5 K, infrared reflectivity fit).", "Measured: standard entropy 41.5 J/(mol K), or 13.8 J/(K·mol of atoms) (α-quartz, 298.15 K).", "Measured: standard entropy 41.84 J/(mol K) (alpha, 298 K).", "Measured: standard entropy 41.4 J/(mol K) (quartz, 298 K, calorimetry)."], "ground_state": {"method": "r²SCAN", "program": "dft", "energy_above_hull_meV_per_atom": 0, "magnetic_order": "none"}, "notes_on_the_results": {"notes": ["The zone's boundary is listed only where a wave doubles the cell. The softest mode there has 68% of its kinetic energy on O and 32% on Si, and moves the atoms mostly perpendicular to c. O moves furthest."]}, "run_times": {"this_property": ["r²SCAN single point, 44 runs: from 3 s (9 atoms, 144 k-points) to 37 s (18 atoms, 72 k-points) on 4 vCPUs, summing to 16 min.", "r²SCAN single point, 43 runs: from 8 s (27 atoms, 48 k-points) to 43 s (54 atoms, 24 k-points) on 16 vCPUs, summing to 14 min.", "r²SCAN DFPT permittivity and Born charges with their ground state (9 atoms, 5×5×5 k-mesh): 10 s on 16 vCPUs (AMD EPYC).", "phonopy, phonon spectrum and thermal properties from given force constants (9 atoms): 3 s on 4 vCPUs (AMD EPYC).", "phonopy, phonon density of states from given force constants (9 atoms): 2 s on 4 vCPUs (AMD EPYC).", "phonopy, phonon dispersion from given force constants (9 atoms): 1 s on 4 vCPUs (AMD EPYC).", "Together these used 4.7 vCPU-hours."]}}